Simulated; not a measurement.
{"formula": "SrCaMnGaO5", "space_group": "C2", "property": "electric field gradients and quadrupole couplings", "method": {"name": "r²SCAN+U (U = 1.7 eV on Mn)", "program": "dft", "known_error": "In our tests on 74 crystals, none a known magnet or with a U, 83 quadrupole couplings lay typically 10% from the measured ones, but small ones can be far off, and in four salts with nearly degenerate d orbitals Fe's Mössbauer splittings were mostly 1.6 to 3 times too large."}, "notes": ["The gradients are for atoms at rest. Vzz is the tensor's principal value of largest size. A coupling is the size of eQVzz/h, for the isotope's tabulated quadrupole moment Q (Stone, IAEA, INDC(NDS)-0833, 2021). A site's number counts its element's sites in the structure's order.", "The gradients are those of the magnetic state, whose order, uneven filling of the orbitals or slight distortion can give a site a gradient or an asymmetry that the structure's symmetry forbids. Where it makes a site's atoms differ, the largest is given. An NQR line leaves out the hyperfine field of that order, which would split it.", "The remaining notes are on the crystal's structure and ground state.", "In our tests on oxides, the gap in r²SCAN with a U missed measured ones by 0.5 eV on average, and was about as often too wide as too narrow.", "r²SCAN+U can choose the wrong magnetic order, or give one to a crystal that really has none."], "caution": "Some of these results are doubtful; see the notes after them.", "values": {"sites": {"Sr": {"Vzz_1e21_V_per_m2": -2.99, "asymmetry": 0.97, "isotope": "87Sr", "quadrupole_coupling_size_MHz": 22.0, "highest_NQR_line_MHz": 3.38}, "Ca": {"Vzz_1e21_V_per_m2": 1.71, "asymmetry": 0.82, "isotope": "43Ca", "quadrupole_coupling_size_MHz": 1.69, "highest_NQR_line_MHz": 0.336}, "Mn1": {"Vzz_1e21_V_per_m2": 1.35, "asymmetry": 0.31, "isotope": "55Mn", "quadrupole_coupling_size_MHz": 10.8, "highest_NQR_line_MHz": 3.17}, "Mn2": {"Vzz_1e21_V_per_m2": -1.67, "asymmetry": 0.42, "isotope": "55Mn", "quadrupole_coupling_size_MHz": 13.3, "highest_NQR_line_MHz": 3.87}, "Ga": {"Vzz_1e21_V_per_m2": -8.74, "asymmetry": 0.04, "Vzz_axis": "at 24° to its shortest bond (to O)", "isotope": "69Ga", "quadrupole_coupling_size_MHz": 36.1, "highest_NQR_line_MHz": 18.1}, "O1": {"Vzz_1e21_V_per_m2": 8.39, "asymmetry": 0.39, "isotope": "17O", "quadrupole_coupling_size_MHz": 5.19, "highest_NQR_line_MHz": 1.51}, "O2": {"Vzz_1e21_V_per_m2": 8.56, "asymmetry": 0.29, "isotope": "17O", "quadrupole_coupling_size_MHz": 5.3, "highest_NQR_line_MHz": 1.56}, "O3": {"Vzz_1e21_V_per_m2": 7.36, "asymmetry": 0.16, "isotope": "17O", "quadrupole_coupling_size_MHz": 4.56, "highest_NQR_line_MHz": 1.36}, "O4": {"Vzz_1e21_V_per_m2": 7.39, "asymmetry": 0.22, "isotope": "17O", "quadrupole_coupling_size_MHz": 4.58, "highest_NQR_line_MHz": 1.36}, "O5": {"Vzz_1e21_V_per_m2": 6.72, "asymmetry": 0.76, "isotope": "17O", "quadrupole_coupling_size_MHz": 4.16, "highest_NQR_line_MHz": 1.14}}}, "structure": {"cell": {"a": 16.668, "b": 5.318, "c": 5.486, "beta": 108.98}, "sites": [["Sr", "4c", 0.1153, 0, 0.0989], ["Ca", "4c", 0.1075, 0.5091, 0.6303], ["Mn", "2a", 0, 0.497, 0], ["Mn", "2b", 0, 0.9973, 0.5], ["Ga", "4c", 0.2498, 0.0369, 0.6825], ["O", "4c", 0.0076, 0.2517, 0.2631], ["O", "4c", 0.0076, 0.7443, 0.258], ["O", "4c", 0.1441, 0.9514, 0.6841], ["O", "4c", 0.1464, 0.4844, 0.076], ["O", "4c", 0.2398, 0.3871, 0.6173]], "relaxed_in": "r²SCAN+U (U = 1.7 eV on Mn)", "starting_structure": "a calculated one from the Materials Project"}, "ground_state": {"method": "r²SCAN+U", "program": "dft", "energy_above_hull_meV_per_atom": 0, "magnetic_order": "ferrimagnetic"}, "notes_on_the_results": {"notes": ["Among the atoms of Ga, Vzz lies along 2 different directions.", "By Löwdin's projections, Ga's p orbital along the axis of Vzz holds 0.48 electrons, and the two across it 0.43 each on average. These counts move charge from anions to cations, so they compare only between sites with like neighbours, and to about 0.03 electron. In our tests an imbalance of under 0.2 electron followed the gradient poorly.", "Where the asymmetry is near 1, Vzz's sign and axis say little.", "The remaining notes are on the crystal's structure and ground state.", "Its opposed Mn moments are equal, as in an antiferromagnet, and it counts as ferrimagnetic only because no symmetry relates their sites.", "Against the structure on which the magnetic orders were first compared, the lowest one's relaxation strains the crystal by up to 2.4% and shifts atoms by up to 0.05 Å.", "The electrons with a U may settle in several states, and this is the lowest that a search found in this cell."]}, "run_times": {"this_property": ["r²SCAN+U single point with electric field gradients (18 atoms, 400 k-points, spin-polarised): 92 s on 16 vCPUs (AMD EPYC).", "r²SCAN+U single point (18 atoms, 400 k-points, spin-polarised): 91 s on 16 vCPUs (AMD EPYC).", "Together these used 49 vCPU-minutes."]}}